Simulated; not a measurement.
{"formula": "Ti4Rh5Al", "space_group": "P4/mmm", "property": "Bader charges", "method": {"name": "r²SCAN, with Bader's analysis of the density", "program": "our DFT code", "known_error": "In our tests on over 100 crystals, our DFT code's and VASP's mean charges of an element differed by 0.01 e in the median, and by about 0.3 e at most, in perchlorates, where our DFT code's match a calculation with all the electrons."}, "notes": ["Sites are numbered by element in the order of the structure's list, and are given only where an element's atoms differ by 0.05 e or more.", "A Bader charge is not an oxidation state: in a salt it's usually smaller, and in an alloy it also counts how the atoms share the space.", "Our own script averages the atoms' charges, and gives any maximum of the density on a bond between two like atoms of a non-metal or metalloid to those atoms.", "Electrons between the atoms, as in an electride, count as an atom's unless the density has a maximum there."], "caution": "The crystal's structure or ground state is in some doubt; see the notes after the results.", "structure": {"cell": {"a": 2.947, "c": 16.608}, "sites": [["Ti", "2g", 0, 0, 0.1024], ["Ti", "2g", 0, 0, 0.3065], ["Rh", "1c", 0.5, 0.5, 0], ["Rh", "2h", 0.5, 0.5, 0.2051], ["Rh", "2h", 0.5, 0.5, 0.4067], ["Al", "1b", 0, 0, 0.5]], "relaxed_in": "r²SCAN", "starting_structure": "a calculated one from the Alexandria database"}, "values": {"mean_charges_e": {"Ti": 1.44, "Rh": -1.55, "Al": 1.98}, "charges_of_unlike_sites_e": {"Rh1": -1.42, "Rh2": -1.42, "Rh3": -1.75}, "mean_basin_volumes_Å3": {"Ti": 9.5, "Rh": 20.1, "Al": 5.5}}, "ground_state": {"method": "r²SCAN", "program": "our DFT code", "energy_above_hull_meV_per_atom": 43, "magnetic_order": "antiferromagnetic", "kind_of_order_is_decided_in_this_method": false}, "notes_on_the_results": {"notes": ["The remaining notes are on the crystal's structure and ground state.", "The magnetic order is undecided, since the lowest states are too close to rank with confidence. DFT often gives a metal weak moments that the real one lacks, so this one's may not be real."]}, "run_times": {"this_property": ["Our DFT code, r²SCAN single point with Bader charges (10 atoms, 576 k-points, spin-polarised): 5.2 min on 4 vCPUs (AMD EPYC)."]}}